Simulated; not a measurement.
{"material": "amorphous SiO₂/largely crystalline HfO₂ with an oxide layer of Nd, at 3.6×10¹⁴ cations/cm²", "family": "thinner and thicker dipole layers between amorphous silica and largely crystalline hafnia", "design": {"dopant": "Nd", "codopant": null, "share": 50, "cations": 4}, "added_cations_1e14_per_cm2": {"Nd": 3.63}, "method": "Learned potentials made this structure. NEP89 quenched the two films, and PET-MAD relaxed them, and then, with every mass set to 25 u, melted the middle of the stack at 5000 K, held it at 3200 K for 4.5 ps, cooled it to 1400 K in 9 ps and then to 100 K, and relaxed it. r²SCAN in our DFT code at 500 eV (PAW, Γ point, dipole correction) then relaxed it for up to 12 steps, towards 0.12 eV/Å. Atoms tagged 0 stayed where the potentials put them, and those tagged 2 moved as one body. The undoped stacks' and crystalline oxides' values were calculated beforehand in our DFT code, with the same PAW files. A threshold shift is the vacuum step of a blank, which is the same stack with a layer of HfO₂, less this stack's. The learned potential is poor for open 4f shells, so it melted La in place of Nd, and only the DFT relaxation tells the two apart. There Nd is trivalent, with its 4f electrons held in the core, so their levels are left out of the gap. The blank's layer has as many cations as this one. What HSE06 adds to the blank is taken from a blank with eight. No cell was tested for whether bonds still join the silica to the hafnia.", "check_against_measurements": "At this dose the method failed its check. With La, Al and Y, mean shifts from the blank were 0.165 V off, where predicting no shift gives 0.166, though the three came out in the measured order. From the stack with no layer, which wasn't the check's zero, they were 0.05 V off. The measured values were interpolated or scaled from other doses, and the other elements and quantities are unchecked at this one. No measured shift was compared for Nd.", "limits": "There is no silicon channel, gate metal or fixed charge, and the layer was put at the interface by hand. The potentials have no explicit long-range electrostatics. PET-MAD's energies favour large dipoles more than r²SCAN's do, so it probably exaggerates differences between layers. The slab's free faces can set its gap. The melt's height is fixed by an assumed volume for each oxide, which the added thickness mostly repeats.", "note": "This is one small glass. Its step scatters from glass to glass by 0.6 to 1.2 V, depending on the layer, so only the mean of many is a prediction. A state's shares are as our DFT code divides it among the atoms, and another division would give other shares.", "caution": "Some of these results are doubtful; see the notes after them.", "zero_of_the_shifts": "The blank only adds HfO₂ to HfO₂, which should shift nothing, yet its vacuum step lies 0.21 ± 0.05 V from that of the stack with no layer, for an unknown cause. So the zero of these shifts is unsure by about that much, and those from the blank were mostly more negative than the measured ones.", "threshold_shift_of_all_cells_V": {"mean": -0.3, "standard_error": 0.073, "cells": 127, "mean_from_the_stack_with_no_layer": -0.086}, "r2SCAN": {"vacuum_step_hafnia_less_silica_eV": -2.606, "slab_gap_eV": 4.027, "highest_filled_state_shares": {"Si": 0.04, "O": 0.94, "Hf": 0.0, "Nd": 0.02}, "lowest_empty_state_shares": {"Si": 0.0, "O": 0.4, "Hf": 0.59, "Nd": 0.01}, "threshold_shift_V": 0.67, "largest_force_left_eV_per_angstrom": 0.106, "dopants": {"Nd": {"effective_coordination_number": 4.6, "oxygen_bond_angstrom": 2.319, "share_of_its_oxygens_on_Si": 0.59, "share_of_its_oxygens_on_Hf": 0.59}}, "Si_O_Si_bridges": 41, "oxygens_on_one_Si": 14, "O_O_bonds": 0}, "structure_from_the_learned_potentials": {"cell_angstrom": [10.5, 10.5, 28.0], "elements": "Si O O O O Si Si O O O Si O Si O O Si Si O Si Si O O O O O O O Si O O Si O O O O O O O Si O Si Si O O Si O Si O O O O Si O O O O Si O O O Si O O Si O O Si O O Si Si Si O Hf Hf O O O O O O O O Hf O Hf O O O O O Hf O Hf O Hf O O O O O Hf Hf O O Hf Hf O O O O O Hf Hf O O O O Hf Hf O O O O Hf Hf O O O O Hf Hf O O Hf Hf O Hf Hf O O O Hf O Nd O O Nd Nd Nd O O O O", "tags": "0000010110110111001010101011001011000011011001010110110111100001101001002212221211111122212121211221211122121112221111221221121112222221122122111111111111", "positions_angstrom": [[2.89, 8.423, 5.8], [7.888, 6.806, 6.148], [8.286, 2.009, 7.126], [9.665, 8.575, 5.652], [4.387, 8.602, 5.224], [8.321, 0.247, 13.482], [6.776, 9.222, 8.681], [4.344, 3.645, 9.788], [0.41, 5.344, 13.142], [8.072, 8.752, 7.817], [8.311, 5.355, 14.634], [9.973, 3.642, 9.708], [1.938, 3.24, 6.866], [7.295, 10.498, 9.504], [1.445, 7.384, 12.126], [9.21, 5.077, 9.839], [1.843, 8.073, 8.341], [3.144, 2.26, 6.387], [1.006, 5.825, 11.709], [1.388, 6.0, 6.341], [5.794, 9.851, 11.559], [4.971, 0.527, 5.634], [2.428, 9.676, 12.523], [1.742, 9.541, 5.442], [7.785, 5.097, 10.651], [8.966, 5.626, 8.336], [10.279, 6.017, 10.667], [6.97, 5.571, 12.01], [0.643, 9.047, 7.799], [0.4, 2.81, 6.562], [0.715, 2.615, 9.366], [2.182, 4.626, 6.104], [4.065, 7.901, 11.462], [1.939, 8.662, 14.933], [7.006, 9.18, 5.389], [5.868, 2.868, 6.079], [1.496, 6.551, 7.873], [10.315, 5.756, 6.044], [2.543, 8.423, 11.467], [6.122, 8.127, 9.669], [8.16, 8.385, 6.223], [6.774, 0.513, 10.935], [5.937, 1.87, 10.611], [10.125, 0.452, 6.172], [8.85, 5.644, 6.712], [1.509, 2.096, 10.639], [0.329, 9.528, 6.262], [2.089, 8.45, 9.902], [4.987, 1.571, 8.138], [7.988, 0.761, 11.958], [1.774, 3.582, 14.704], [9.874, 1.693, 7.144], [2.14, 0.855, 14.68], [6.5, 7.154, 11.973], [2.157, 7.042, 5.364], [5.717, 4.693, 12.537], [5.624, 8.252, 11.206], [2.279, 4.988, 11.335], [9.565, 4.319, 14.975], [5.635, 9.435, 7.554], [4.702, 1.822, 6.545], [6.578, 3.609, 8.44], [3.113, 8.473, 7.416], [0.652, 4.732, 14.648], [3.859, 6.231, 16.426], [1.97, 3.516, 8.451], [2.71, 9.924, 14.18], [10.328, 1.296, 8.628], [8.047, 4.34, 6.248], [5.478, 2.704, 9.229], [7.188, 3.207, 6.97], [5.518, 9.542, 5.941], [3.515, 2.102, 20.948], [0.014, 0.631, 22.341], [2.039, 7.361, 16.692], [7.01, 2.101, 20.953], [5.259, 4.589, 22.718], [5.265, 7.03, 22.769], [3.614, 8.613, 17.187], [5.266, 9.838, 22.714], [8.234, 5.694, 13.062], [0.382, 3.361, 16.996], [8.725, 8.625, 19.047], [3.62, 9.974, 18.672], [6.919, 8.597, 17.127], [0.121, 4.489, 18.626], [0.011, 4.629, 20.761], [0.009, 7.353, 20.956], [0.019, 9.88, 20.757], [8.762, 6.789, 15.329], [1.767, 9.835, 22.712], [1.922, 2.057, 16.293], [3.512, 4.63, 20.762], [5.263, 7.321, 17.52], [0.012, 2.104, 20.955], [7.059, 4.634, 18.645], [1.766, 9.108, 19.05], [3.512, 7.35, 20.958], [8.76, 4.589, 22.717], [9.114, 5.84, 18.392], [7.016, 7.348, 20.95], [3.413, 4.752, 18.592], [8.583, 7.382, 17.304], [1.055, 6.104, 15.445], [1.766, 1.777, 22.764], [3.515, 0.631, 22.339], [5.119, 2.138, 17.478], [8.758, 7.033, 22.776], [5.023, 5.966, 18.919], [4.302, 9.865, 14.451], [8.811, 3.454, 19.079], [3.518, 9.875, 20.758], [7.013, 5.883, 22.345], [8.761, 3.219, 21.243], [8.704, 0.557, 18.351], [1.73, 5.96, 18.208], [1.853, 3.5, 19.196], [6.86, 3.231, 17.256], [7.011, 0.633, 22.344], [8.762, 8.469, 21.241], [5.267, 8.684, 19.118], [1.76, 4.585, 22.717], [8.766, 9.842, 22.709], [5.19, 3.465, 19.101], [5.946, 0.382, 14.908], [1.762, 8.466, 21.241], [7.86, 1.451, 14.507], [0.572, 0.742, 17.154], [6.432, 0.583, 16.796], [5.26, 1.782, 22.771], [5.261, 3.221, 21.243], [5.265, 8.467, 21.242], [1.756, 7.028, 22.77], [7.013, 9.879, 20.76], [0.008, 5.881, 22.346], [6.986, 10.052, 18.597], [10.49, 8.309, 17.028], [1.763, 3.219, 21.241], [3.509, 5.881, 22.348], [6.938, 4.74, 15.096], [8.76, 1.782, 22.77], [7.013, 4.626, 20.762], [10.435, 9.858, 18.458], [5.31, 0.728, 18.979], [4.813, 4.455, 14.791], [5.033, 2.178, 15.204], [3.552, 3.504, 16.977], [8.837, 2.132, 16.604], [10.341, 8.05, 14.0], [3.294, 3.052, 11.549], [7.216, 9.636, 13.939], [3.309, 0.988, 17.388], [6.907, 6.112, 17.28], [9.796, 10.168, 13.656]]}, "structure_after_r2SCAN": {"cell_angstrom": [10.5, 10.5, 28.0], "elements": "Si O O O O Si Si O O O Si O Si O O Si Si O Si Si O O O O O O O Si O O Si O O O O O O O Si O Si Si O O Si O Si O O O O Si O O O O Si O O O Si O O Si O O Si O O Si Si Si O Hf Hf O O O O O O O O Hf O Hf O O O O O Hf O Hf O Hf O O O O O Hf Hf O O Hf Hf O O O O O Hf Hf O O O O Hf Hf O O O O Hf Hf O O O O Hf Hf O O Hf Hf O Hf Hf O O O Hf O Nd O O Nd Nd Nd O O O O", "tags": "0000010110110111001010101011001011000011011001010110110111100001101001002212221211111122212121211221211122121112221111221221121112222221122122111111111111", "positions_angstrom": [[2.89, 8.423, 5.8], [7.888, 6.806, 6.148], [8.286, 2.009, 7.126], [9.665, 8.575, 5.652], [4.387, 8.602, 5.224], [8.598, 0.216, 13.357], [6.776, 9.222, 8.681], [4.346, 3.632, 9.781], [0.473, 5.51, 13.21], [8.072, 8.752, 7.817], [8.446, 5.385, 14.561], [9.989, 3.643, 9.711], [1.938, 3.24, 6.866], [7.307, 10.501, 9.49], [1.496, 7.439, 12.092], [9.222, 5.07, 9.827], [1.843, 8.073, 8.341], [3.144, 2.26, 6.387], [1.007, 5.878, 11.708], [1.388, 6.0, 6.341], [5.885, 9.827, 11.59], [4.971, 0.527, 5.634], [2.603, 9.695, 12.475], [1.742, 9.541, 5.442], [7.776, 5.066, 10.595], [8.966, 5.626, 8.336], [10.263, 6.024, 10.688], [7.015, 5.53, 11.972], [0.643, 9.047, 7.799], [0.4, 2.81, 6.562], [0.721, 2.608, 9.352], [2.182, 4.626, 6.104], [4.136, 7.855, 11.46], [2.232, 8.66, 14.882], [7.006, 9.18, 5.389], [5.868, 2.868, 6.079], [1.496, 6.551, 7.873], [10.315, 5.756, 6.044], [2.634, 8.434, 11.428], [6.166, 8.116, 9.68], [8.16, 8.385, 6.223], [6.819, 0.515, 10.926], [5.945, 1.853, 10.618], [10.125, 0.452, 6.172], [8.85, 5.644, 6.712], [1.511, 2.078, 10.624], [0.329, 9.528, 6.262], [2.148, 8.471, 9.885], [4.987, 1.571, 8.138], [8.056, 0.803, 11.916], [1.95, 3.632, 14.556], [9.874, 1.693, 7.144], [2.402, 0.87, 14.586], [6.57, 7.119, 11.989], [2.157, 7.042, 5.364], [5.755, 4.664, 12.517], [5.698, 8.227, 11.219], [2.256, 5.014, 11.345], [9.694, 4.342, 14.98], [5.635, 9.435, 7.554], [4.702, 1.822, 6.545], [6.578, 3.609, 8.44], [3.113, 8.473, 7.416], [0.799, 4.77, 14.653], [4.095, 6.154, 16.421], [1.97, 3.516, 8.451], [2.964, 9.927, 14.098], [10.328, 1.296, 8.628], [8.047, 4.34, 6.248], [5.484, 2.696, 9.233], [7.188, 3.207, 6.97], [5.518, 9.542, 5.941], [3.82, 2.087, 20.791], [0.32, 0.617, 22.184], [2.301, 7.391, 16.674], [7.316, 2.086, 20.796], [5.565, 4.574, 22.561], [5.571, 7.015, 22.612], [3.945, 8.594, 17.048], [5.572, 9.824, 22.557], [8.317, 5.544, 12.972], [0.659, 3.386, 16.828], [9.033, 8.621, 18.905], [3.923, 9.962, 18.514], [7.216, 8.572, 16.986], [0.445, 4.494, 18.485], [0.317, 4.614, 20.604], [0.314, 7.338, 20.799], [0.325, 9.866, 20.6], [8.978, 6.828, 15.179], [2.072, 9.821, 22.555], [2.201, 2.081, 16.177], [3.817, 4.615, 20.606], [5.568, 7.285, 17.41], [0.318, 2.089, 20.798], [7.375, 4.56, 18.506], [2.058, 9.051, 18.844], [3.818, 7.336, 20.802], [9.066, 4.574, 22.56], [9.494, 5.847, 18.234], [7.322, 7.334, 20.793], [3.716, 4.768, 18.421], [8.882, 7.375, 17.178], [1.274, 6.095, 15.497], [2.072, 1.762, 22.608], [3.821, 0.616, 22.182], [5.409, 2.116, 17.317], [9.064, 7.018, 22.619], [5.293, 5.979, 18.833], [4.558, 9.886, 14.346], [9.128, 3.437, 18.927], [3.824, 9.86, 20.601], [7.318, 5.868, 22.188], [9.066, 3.204, 21.086], [8.975, 0.54, 18.175], [2.017, 5.981, 18.178], [2.172, 3.474, 19.031], [7.188, 3.169, 17.116], [7.317, 0.619, 22.187], [9.068, 8.454, 21.084], [5.576, 8.673, 18.974], [2.066, 4.57, 22.56], [9.072, 9.827, 22.552], [5.493, 3.46, 18.932], [6.222, 0.384, 14.753], [2.067, 8.452, 21.084], [8.251, 1.394, 14.463], [0.833, 0.779, 17.027], [6.648, 0.518, 16.65], [5.566, 1.767, 22.614], [5.567, 3.206, 21.086], [5.571, 8.452, 21.085], [2.062, 7.013, 22.614], [7.319, 9.864, 20.603], [0.313, 5.866, 22.19], [7.265, 10.034, 18.434], [10.748, 8.363, 16.84], [2.069, 3.204, 21.084], [3.815, 5.866, 22.191], [7.031, 4.93, 15.1], [9.066, 1.767, 22.613], [7.319, 4.612, 20.605], [10.711, 9.869, 18.302], [5.6, 0.722, 18.844], [4.97, 4.448, 14.692], [5.34, 2.194, 15.062], [3.834, 3.48, 16.813], [9.156, 2.135, 16.488], [10.642, 8.068, 14.032], [3.239, 3.075, 11.51], [7.495, 9.615, 13.854], [3.576, 0.985, 17.27], [7.243, 6.115, 17.286], [10.06, 10.102, 13.41]]}, "notes_on_the_results": {"known_limit": "Where our DFT code holds a lanthanide's 4f shell in the core, it uses pslibrary's PAW files with an added f projector. That projector was set by agreement with VASP, so a repeat in VASP isn't wholly independent. "}, "run_times": ["melt and quench of 2 cells with the learned potential PET-MAD, 64 runs (154 atoms): 2,499 to 5,071 s each on 4 vCPUs (AMD EPYC, Intel Xeon).", "r²SCAN relaxation in our DFT code, 127 runs (154 atoms): 107 to 627 s each on 16 vCPUs (AMD EPYC, Intel Xeon).", "HSE06 single point in our DFT code, 4 runs (154 atoms): 523 to 857 s each on 16 vCPUs (AMD EPYC, Intel Xeon)."]}